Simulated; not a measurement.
{"formula": "Ti2Pt2GaSb", "space_group": "I-42d", "property": "band gap", "method": {"name": "HSE06, without phonons or spin–orbit coupling, but for the values that name the coupling", "program": "dft", "known_error": "In our tests on nine compounds of Pd, Pt or Ir without moments, none an oxide, fluoride or chloride, HSE06 missed the measured gap by 0.3 eV on average, either way."}, "notes": ["The change that spin–orbit coupling makes to the gap is from HSE06 made self-consistent with it."], "values": {"band_gap_eV": 1.42, "gap_type": "direct", "valence_top_at": "Γ", "conduction_bottom_at": "Γ", "least_direct_gap_eV": 1.42, "band_gap_with_spin_orbit_eV": 1.34, "least_direct_gap_with_spin_orbit_eV": 1.34}, "structure": {"cell": {"a": 6.087, "c": 12.15}, "sites": [["Ti", "8c", 0, 0, 0.2438], ["Pt", "8d", 0.2412, 0.25, 0.125], ["Ga", "4a", 0, 0, 0], ["Sb", "4b", 0, 0, 0.5]], "relaxed_in": "r²SCAN", "starting_structure": "a calculated one from the Open Quantum Materials Database"}, "ground_state": {"method": "r²SCAN", "program": "dft", "energy_above_hull_meV_per_atom": 0, "band_gap_eV": 0.92, "band_gap_with_spin_orbit_eV": 0.81, "magnetic_order": "none"}, "run_times": {"this_property": ["HSE06 single point with band energies (12 atoms, 75 k-points, bands at 4 k-points): 69 s on 16 vCPUs (AMD EPYC).", "HSE06 single point (12 atoms, 16 k-points): 14 s on 16 vCPUs (AMD EPYC).", "HSE06+SOC single point (12 atoms, 16 k-points): 84 s on 16 vCPUs (AMD EPYC).", "Together these used 45 vCPU-minutes."]}}